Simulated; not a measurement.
{"material": "amorphous Al₇₂Hf₁₂Zr₉Y₇ oxide", "nominal_atomic_percent": {"Al": 27.64, "Hf": 4.61, "O": 61.61, "Y": 2.69, "Zr": 3.45}, "how_its_cells_were_made": "The learned potential PET-MAD-S 1.6 cooled 6 melts of about 99 atoms (starting temperature 2900 to 3600 K) at 65 to 79 K/ps, with its pressure corrected to DFT's, to 45% of their starting temperature, and then to 300 K in a few ps. VASP, in r²SCAN+rVV10 without spin, then relaxed each glass's atoms and volume at 0 K. Springs kept the hot anions from pairing. So fast a quench leaves more disorder than a real glass has, and the composition may really crystallise or unmix.", "cells": 6, "density": {"method": "The volume that VASP's r²SCAN+rVV10 gave after the learned potential's quench.", "known_error": "It was 4% from the measured density (root mean square) in 45 oxide glasses and dense films.", "g_per_cm3": 4.56}, "thermal_conductivity": {"method": "Calculated by the harmonic theory of Allen and Feldman, in r²SCAN+rVV10 without spin, by our plane-wave PAW DFT code. That relaxed each cell's atoms again at its volume, to 0.003 eV/Å, and found its force constants by perturbation theory, at 500 eV and Γ. They were interpolated to 4×4×4 wavevectors, with the long-ranged forces of the Born charges. A mode's diffusivity sums its couplings to the others by the heat flux, and we gave that sum's delta function a Gaussian's standard deviation of 1.4 meV, which is four spacings of the lower half of the modes. The modes have Bose–Einstein statistics, and the structure is frozen at every temperature. Anharmonicity, the long free paths of sound waves, any electrons' heat and a film's interfaces are left out.", "known_error": "It usually reads low, and it failed its check on films. For about 55 bulk oxide glasses at room temperature, it gave a median 0.8 of the measured value, and 0.65 to 1.1 for eight in ten. About a quarter of those were measured as diffusivities, which we multiplied by our own heat capacities. For 19 oxide and nitride films the median was 0.8 too, but that range was 0.5 to 1.6, and it predicted the changes between one laboratory's films no better than assuming none. In–Zn and In–Ga–Zn oxides read 0.45 to 0.75, and no oxide of Hf or Zr could be checked. Other temperatures are nearly unchecked, and the cold values can be much lower still, as Si₃N₄'s was at 100 K.", "numerical_tests": "In tests on three to fourteen oxide cells each, other k-points, a higher cutoff or HSE06 moved the value at 300 K by under 2%. Twice the atoms moved Al₂O₃'s by 2%, and SiO₂'s by −1 ± 8%. VASP's force constants, with our own sum, agreed within 3% in two cells.", "cautions": ["Some of these results are doubtful; see the notes after them."], "at_300_k_w_per_m_k": 1.11, "its_standard_error_over_the_cells": 0.03, "by_cell_at_300_k_w_per_m_k": {"1": 1.1, "2": 1.05, "3": 1.04, "4": 1.14, "5": 1.19, "6": 1.18}, "thermal_diffusivity_at_300_k_mm2_per_s": 0.448, "by_temperature_w_per_m_k": {"100 K": 0.446, "150 K": 0.684, "200 K": 0.871, "250 K": 1.01, "300 K": 1.11, "400 K": 1.25, "500 K": 1.33, "600 K": 1.37}, "notes_on_the_results": {"cautions": ["In cells 4 and 5, some interpolated modes away from Γ are imaginary, and are left out."]}}, "minimum_thermal_conductivity": {"method": "Cahill and Pohl's formula, for comparison, with the speeds of sound from Voigt's averages of VASP's r²SCAN+rVV10 elastic constants. For those a learned potential proposed how the ions follow a strain.", "known_error": "For about 75 oxides and nitrides, the value at 300 K was a median 1.0 times the measured one, and 0.7 to 1.6 for eight in ten. Such cells' Young's moduli average about a fifth under the measured ones, so the speeds are probably a tenth low.", "longitudinal_and_transverse_speeds_km_per_s": [6.56, 3.53], "at_300_k_w_per_m_k": 1.2, "at_high_temperature_w_per_m_k": 1.5}, "thermodynamics": {"method": "Our harmonic sums over the same r²SCAN+rVV10 modes of our DFT code, at constant volume.", "known_error": "They weren't checked against measurements. They leave out anharmonicity, expansion, the glass transition and the configurational entropy.", "heat_capacity_j_per_g_k": {"100 K": 0.177, "150 K": 0.296, "200 K": 0.4, "250 K": 0.482, "300 K": 0.547, "400 K": 0.633, "500 K": 0.685, "600 K": 0.717}, "vibrational_entropy_at_300_k_j_per_k_and_mole_of_atoms": 15.2, "zero_point_energy_mev_per_atom": 83.4}, "vibrations": {"method": "Our sums over the same harmonic r²SCAN+rVV10 modes and Allen–Feldman diffusivities of our DFT code, with the cells pooled. A participation ratio is 1 where all atoms share a mode's energy equally.", "known_error": "They weren't checked against measurements. In four cells of various glasses, VASP's wavenumbers agreed within about 5 cm⁻¹ (root mean square). So small a cell describes the lowest band poorly, and overstates a localised mode's participation ratio.", "columns": ["per cent of the modes", "their mean diffusivity in mm²/s", "per cent of the conductivity at 300 K", "their mean participation ratio at Γ", "per cent of the infrared intensity at Γ, by the Born charges of every cell"], "by_wavenumber_per_cm": {"0 to 100": [4.3, 0.846, 11.9, 0.17, 0.7], "100 to 200": [12.7, 0.51, 20.3, 0.3, 3.7], "200 to 300": [14.8, 0.488, 21.0, 0.46, 7.9], "300 to 400": [14.8, 0.448, 17.3, 0.46, 12.5], "400 to 500": [13.1, 0.405, 12.1, 0.43, 16.6], "500 to 600": [11.7, 0.336, 7.5, 0.39, 17.6], "600 to 700": [10.4, 0.291, 4.7, 0.33, 18.0], "700 to 800": [9.2, 0.279, 3.2, 0.28, 13.3], "800 to 900": [6.8, 0.254, 1.7, 0.19, 7.0], "900 to 1000": [1.8, 0.192, 0.3, 0.08, 2.2], "1000 to 1100": [0.3, 0.056, 0.0, 0.02, 0.5]}}, "dielectric_response": {"method": "Perturbation theory in r²SCAN+rVV10 by our DFT code, on a shifted 2×2×2 mesh, with the ions' part from the harmonic modes at Γ. One soft mode can dominate that part in a cell, so these are medians over every cell.", "known_error": "These weren't themselves checked against measurements. In 356 oxide cells both constants were a median 2% above those of a method in VASP, whose static constant erred by about 25% against measured oxides. That one was 1.6 to 1.8 times too high for five of nine films with much La or Zr, and only 0.4 to 0.6 of the four highest measured constants, those of Nb₂O₅, SrTa₂O₆, LaLuO₃ and a bismuth borate.", "electronic_dielectric_constant": 3.34, "static_dielectric_constant": 11.9, "mean_born_charges_e": {"Al": 2.84, "Hf": 4.64, "O": -2.05, "Y": 3.75, "Zr": 4.62}}, "run_times": ["r²SCAN+rVV10 relaxation, perturbation theory with a field and Allen–Feldman sums in our DFT code, 6 runs (99 atoms): 393 to 500 s each on 16 vCPUs (AMD EPYC)."]}